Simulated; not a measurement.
{"formula": "KNa4F5", "space_group": "C2/m", "property": "effective masses", "method": {"name": "r²SCAN without spin–orbit coupling or phonons, as the bare bands' conductivity masses, averaged over each edge's carriers at 300 K", "program": "The DFT code and BoltzTraP2 26.3.1", "known_error": "We have no test on bands as narrow as its holes', whose masses depend strongly on the functional, and whose real carriers often hop as small polarons, while in our tests the electrons' masses of 12 semiconductors were 8% off HSE06's."}, "notes": ["A carrier's mass is the harmonic mean over directions.", "The distance to the next band is the least at one k-point, among the states within 0.1 eV of the edge.", "The remaining notes are on the crystal's structure and ground state.", "The gap of a halide in r²SCAN is typically 25 to 35% too narrow, by our tests."], "structure": {"cell": {"a": 11.136, "b": 3.339, "c": 8.311, "beta": 119.29}, "sites": [["K", "2a", 0, 0, 0], ["Na", "4i", 0.1983, 0, 0.7886], ["Na", "4i", 0.4014, 0, 0.5941], ["F", "2c", 0, 0, 0.5], ["F", "4i", 0.2071, 0, 0.3173], ["F", "4i", 0.3894, 0, 0.1187]], "relaxed_in": "r²SCAN", "starting_structure": "a calculated one from the Alexandria database"}, "values": {"electron_mass_mₑ": 0.57, "electron_masses_by_direction_mₑ": {"along b": 0.56, "at 14° from [101]": 0.57, "at 4° from [10−1]": 0.58}, "electron_density_of_states_mass_mₑ": 0.57, "effective_density_of_conduction_states_at_300_K_per_cm3": 1.1e+19, "conduction_bottom_at": "Γ", "distance_to_the_next_conduction_band_eV": 2.65, "hole_mass_mₑ": 10, "hole_masses_by_direction_mₑ": {"along b": 8.7, "at 4° from a": 9.6, "at 4° from the normal to the ab plane": 12}, "hole_density_of_states_mass_mₑ": 13, "effective_density_of_valence_states_at_300_K_per_cm3": 1.2e+21, "valence_top_at": "Γ", "distance_to_the_next_valence_band_eV": 0.0}, "ground_state": {"method": "r²SCAN", "program": "dft", "energy_above_hull_meV_per_atom": 34, "magnetic_order": "none"}, "notes_on_the_results": {"notes": ["Two bands meet at the valence top, to within 5 meV."]}, "run_times": {"this_property": ["r²SCAN single point with band energies (10 atoms, 81 k-points, bands at 111 k-points): 15 s on 4 vCPUs (Intel Xeon).", "r²SCAN single point with band energies, 4 runs (10 atoms, 81 k-points): from 5 s (bands at 177 k-points) to 8 s (bands at 320 k-points) on 16 vCPUs (Intel Xeon), summing to 26 s.", "BoltzTraP2, band interpolation and Boltzmann transport (10 atoms, 11 bands, 553 irreducible k-points): 10 s on 4 vCPUs (AMD EPYC).", "Together these used 8.6 vCPU-minutes."]}}